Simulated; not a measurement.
{"formula": "Hf2TiPd4P4", "space_group": "Pm", "property": "band gap", "method": {"name": "HSE06, without phonons or spin–orbit coupling, but for the values that name the coupling", "program": "dft", "known_error": "In our tests HSE06 closed several narrow gaps, of up to 0.3 eV, and an optical one of 0.75 eV. A zero can also be false where the real crystal has a lower symmetry."}, "structure": {"cell": {"a": 6.364, "b": 3.747, "c": 7.43, "beta": 91.13}, "sites": [["Hf", "1a", 0, 0, 0], ["Hf", "1b", 0.0768, 0.5, 0.3714], ["Ti", "1a", 0.501, 0, 0.859], ["Pd", "1a", 0.3953, 0, 0.257], ["Pd", "1a", 0.8874, 0, 0.6236], ["Pd", "1b", 0.1815, 0.5, 0.7448], ["Pd", "1b", 0.6823, 0.5, 0.124], ["P", "1a", 0.312, 0, 0.5682], ["P", "1a", 0.794, 0, 0.309], ["P", "1b", 0.2929, 0.5, 0.0563], ["P", "1b", 0.7648, 0.5, 0.8076]], "relaxed_in": "r²SCAN", "starting_structure": "a calculated one from the Open Quantum Materials Database"}, "values": {"band_gap_eV": 0.0, "band_gap_with_spin_orbit_eV": 0.0}, "ground_state": {"method": "r²SCAN", "program": "dft", "energy_above_hull_meV_per_atom": 19, "band_gap_eV": 0.0, "band_gap_with_spin_orbit_eV": 0.0, "magnetic_order": "none"}, "notes_on_the_results": {"notes": ["The valence and conduction bands overlap, by at least 0.27 eV.", "When HSE06 is made self-consistent with spin–orbit coupling, any gap is still under 0.05 eV."]}, "run_times": {"this_property": ["HSE06 single point with band energies (11 atoms, 105 k-points, bands at 16 k-points): 60 s on 16 vCPUs (AMD EPYC).", "HSE06+SOC single point with band energies (11 atoms, 105 k-points, bands at 3 k-points): 3.6 min on 32 vCPUs (AMD EPYC).", "Together these used 2.2 vCPU-hours."]}}